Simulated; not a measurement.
{"formula": "La2Rh2Sn", "space_group": "C2/c", "property": "band gap", "method": {"name": "HSE06, without phonons or spin–orbit coupling", "program": "dft", "known_error": "In our tests HSE06 closed several narrow gaps, of up to 0.3 eV, and an optical one of 0.75 eV. A zero can also be false where the real crystal has a lower symmetry."}, "structure": {"cell": {"a": 10.322, "b": 5.704, "c": 8.272, "beta": 105.18}, "sites": [["La", "8f", 0.1471, 0.1633, 0.1484], ["Rh", "8f", 0.1362, 0.366, 0.5014], ["Sn", "4e", 0, 0.6557, 0.25]], "relaxed_in": "r²SCAN", "starting_structure": "a calculated one from the Alexandria database"}, "values": {"band_gap_eV": 0.0, "band_gap_with_spin_orbit_eV": null}, "ground_state": {"method": "r²SCAN", "program": "dft", "energy_above_hull_meV_per_atom": 6, "band_gap_eV": 0.0, "band_gap_with_spin_orbit_eV": 0.0, "magnetic_order": "none"}, "notes_on_the_results": {"notes": ["HSE06 with spin–orbit coupling wasn't run, since so plain a metal would have no gap with it either."]}, "run_times": {"this_property": ["HSE06 single point with band energies (10 atoms, 75 k-points, bands at 16 k-points): 39 s on 16 vCPUs (AMD EPYC)."]}}